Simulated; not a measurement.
{"formula": "ScNbPd14", "space_group": "P4/mmm", "property": "optical response and colour of a metal", "method": {"name": "r²SCAN", "program": "dft", "known_error": "In our tests on 21 metals, its reflectance near 633 nm missed the measured one by 4 percentage points in the median, but by 19 to 28 in copper, TiN and AuAl₂, and in an earlier test by 38 in VN."}, "notes": ["The spectrum is that of independent particles, without local fields or spin–orbit coupling. The free electrons' damping isn't calculated, but taken as 0.1 eV. The transitions between bands are smeared by 0.1 eV, and their lifetimes, which would smooth peaks and dips, are left out.", "A reflectance is a flat surface's at normal incidence, and the colour is that of its mirror reflection in daylight. They and ε are means over polarisations. The film is free-standing and has that mean ε, and the sunlight is AM1.5G. The sphere is far smaller than the wavelength, and a value for a range is a mean over photon energy.", "The lowest plasmon is taken as the first energy at which ε₁ rises through zero with an ε₂ under 2, or under 5 if that zero is sharp. The strongest peak of energy loss can lie far higher. Over 8 eV ε₁ often grazes zero, so the plasmon can be many eV wide, and another zero could have counted. Its energy hasn't been tested against measurement."], "structure": {"cell": {"a": 5.569, "c": 7.851}, "sites": [["Sc", "1a", 0, 0, 0], ["Nb", "1c", 0.5, 0.5, 0], ["Pd", "1b", 0, 0, 0.5], ["Pd", "1d", 0.5, 0.5, 0.5], ["Pd", "2e", 0, 0.5, 0.5], ["Pd", "2f", 0, 0.5, 0], ["Pd", "8r", 0.2523, 0.2523, 0.2459]], "relaxed_in": "r²SCAN", "starting_structure": "a calculated one from the Alexandria database"}, "values": {"unscreened_plasma_energy_of_free_electrons_eV": 3.88, "least_unscreened_plasma_energy_over_polarisations_eV": 3.36, "polarisation_of_plasmon_and_onset": "across c", "lowest_plasmon_eV": 8.48, "interband_onset_eV": null, "reflectance_percent": {"450 nm": 60, "550 nm": 63, "633 nm": 64, "650 nm": 65}, "permittivity_at_633_nm": {"ε1": -7.1, "ε2": 29}, "interband_ε2": {"0.5 eV": 86, "0.75 eV": 50, "1 eV": 38, "1.25 eV": 32, "1.5 eV": 37, "2 eV": 28, "3 eV": 16, "5 eV": 6.2}, "plasmonic_quality_−ε1/ε2_at_633_nm": 0.25, "colour_CIELAB": {"L*": 83, "a*": 0, "b*": 2, "C*": 2}, "sunlight_absorbed_by_an_opaque_piece_percent": 35, "daylight_through_a_10_nm_film_percent": 16, "width_of_hyperbolic_range_eV": 0.0, "absorption_of_a_small_sphere_in_water_um2_per_um3": {"400 to 700 nm": 12, "700 to 1350 nm": 3.9}, "mean_interband_ε2_from_800_to_2500_nm": 44}, "ground_state": {"method": "r²SCAN", "program": "dft", "energy_above_hull_meV_per_atom": 36, "magnetic_order": "none"}, "notes_on_the_results": {"notes": ["The free electrons' plasma energy is 3.88 eV (4.1 across c and 3.4 along c). The plasmon is given for light polarised across c, where the crystal conducts best. With the transitions between bands, the lowest plasmon lies at 8.48 eV, where that polarisation's ε₁ rises through zero and ε₂, with the free electrons' part, is 1.5.", "For light polarised across c, the ε₂ of the transitions between bands is already over 1 at 0.3 eV, the lowest energy that is looked at, so no onset is given. A clear window, in which it stays under 1 just above the plasmon, is looked for only where the plasmon lies under 5 eV.", "At 633 nm, depending on the polarisation, it reflects 63% across c and 66% along c, a contrast of 3 points.", "The absorption of a small sphere of it in water has no strong, clear peak between 0.5 and 5 eV, but rises to 85 μm² per μm³ by 5 eV. The sphere's plasmon needs ε₁ near −3.5 and a small ε₂.", "From 0.94 eV to 1.68 eV, ε₁ is negative for one polarisation and positive for another. But to count as hyperbolic it has to be larger in size than ε₂ in both, and no such range is 0.05 eV wide. Within that stretch it comes nearest at 1.28 eV, where ε is −4.1 + 31i across c and 5.0 + 35i along c."]}, "run_times": {"this_property": ["r²SCAN single point with independent-particle optics (16 atoms, 256 k-points, 294 bands, k·p interpolation between the k-points): 11 min on 4 vCPUs (Intel Xeon)."]}}